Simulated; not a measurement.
{"material": "amorphous Hf₈₂La₁₂Y₆ oxide", "family": "amorphous high-κ oxides", "design": {"base": "Hf", "second": "La", "second_percent": 12, "third": "Y", "third_percent": 6, "fourth": null, "fourth_percent": 0, "nitrogen": 0}, "nominal_atomic_percent": {"Hf": 28.18, "La": 4.12, "O": 65.64, "Y": 2.06}, "method": "One cell of this glass, which learned potentials quenched from the melt and DFT then relaxed. One cell's values scatter about the glass's. Springs kept the hot anions from pairing. So fast a quench leaves more disorder than a real glass has, and the composition may really crystallise or unmix. VASP then calculated the cells in r²SCAN+rVV10 at one k-point, without spin. A cell counts as relaxed if no force is over 0.15 eV/Å. A learned potential proposes how the ions follow a strain or a field, and directions in which it slides are pinned. That can leave one cell's modulus a fifth too high. The moduli are Voigt's averages, an upper bound. Neighbours are counted within 1.32 times the cation's usual distance to its three nearest anions, and their means are over the cations. The mean bond length averages each kind of bond's median. The formation energy is from the elements' crystals and molecules, whose runs had their own cutoff and k-meshes, with no correction. The electrons' responses are plain r²SCAN's. The spectrum is of independent electrons on a finer mesh, with the empty bands raised by HSE06's shift. Tauc's line is fitted where α is 30,000 to 200,000 per cm, and no gap is given where it ends well below the cells' lowest transitions. The index is at 633 nm, from ε∞ in a finite field, with that spectrum's dispersion.", "check_against_measurements": {"summary": "Against measurements on dense films and bulk glasses of oxides and oxynitrides, this method's mean error, and its root-mean-square error in a change, were: density 1% low and 5% (45 cases); Young's modulus 18% low and 21% (29 cases); index 1% high and 3% (34 cases); dielectric constant κ 3% low and 37% (76 cases); Tauc gap 13% low and 23% (31 cases, and 1 with no value). Over amorphous materials of all sorts, they were 1% high and 2% for 50 bond lengths, and 1% high and 13% for 53 coordination numbers. No formation energy or thermal conductivity was compared.", "properties": {"density": {"bar": "met", "least_change_taken_as_resolved": "12%"}, "Young's modulus": {"bar": "missed, with an error in a change of 21% (23% among films), against a bar of 11% and 64% for predicting no change", "least_change_taken_as_resolved": "26%"}, "refractive index": {"bar": "missed, with an error in a change of 4.1% among films, against a bar of 3.5% and 19% for predicting no change", "least_change_taken_as_resolved": "7%"}, "dielectric constant κ": {"bar": "missed, with an error in a change of 37% (45% among films), against a bar of 15% and 90% for predicting no change", "least_change_taken_as_resolved": "57%"}, "Tauc gap": {"bar": "missed, with an error in a change of 23%, against a bar of 9% and 39% for predicting no change", "least_change_taken_as_resolved": "26%"}, "mean bond length": {"bar": "missed, with an error in a change of 2.7% among films, against a bar of 2% and 22% for predicting no change", "least_change_taken_as_resolved": "4%"}, "mean coordination number": {"bar": "missed, with an error in a change of 13% (15% among films), against a bar of 10% and 69% for predicting no change", "least_change_taken_as_resolved": "17%"}}}, "atoms_in_the_cell": {"Hf": 28, "La": 4, "O": 65, "Y": 2}, "density_g_per_cm3": 8.912, "youngs_modulus_gpa": 130.029, "mean_coordination": 6.588, "mean_bond_length_angstrom": 2.177, "formation_energy_ev_per_atom": -3.77, "bulk_modulus_gpa": 110.846, "shear_modulus_gpa": 49.839, "failures": [], "structure_from_the_learned_potential": {"cubic_cell_side_angstrom": 10.831, "positions_angstrom": {"Hf": [[9.918, 8.278, 3.307], [3.963, 0.221, 8.185], [8.043, 1.474, 2.324], [5.904, 4.176, 3.019], [4.825, 1.359, 4.655], [6.192, 8.775, 7.612], [7.471, 7.387, 1.128], [7.994, 3.69, 0.081], [8.683, 3.213, 5.775], [3.014, 5.822, 8.241], [4.959, 1.539, 1.095], [5.137, 5.192, 0.155], [7.614, 0.306, 5.946], [1.87, 8.73, 9.196], [10.618, 0.738, 0.372], [1.961, 2.782, 2.642], [2.59, 10.339, 2.464], [9.836, 8.727, 6.565], [10.503, 0.371, 4.145], [6.421, 5.946, 5.917], [9.856, 8.689, 10.24], [8.876, 5.266, 3.011], [4.616, 8.728, 0.213], [2.296, 3.095, 10.023], [3.48, 5.148, 5.032], [8.205, 5.863, 8.512], [0.031, 5.268, 10.617], [7.121, 0.392, 9.685]], "La": [[5.257, 8.492, 3.841], [0.633, 1.588, 7.362], [5.726, 3.025, 7.987], [2.132, 6.422, 2.272]], "O": [[9.619, 0.185, 2.262], [9.265, 8.48, 1.352], [5.253, 5.97, 4.247], [0.361, 10.363, 5.918], [2.03, 4.499, 3.745], [7.964, 3.495, 2.342], [6.789, 4.84, 9.693], [6.532, 6.834, 7.908], [6.791, 5.62, 1.789], [3.279, 2.65, 0.84], [6.878, 0.665, 0.857], [0.789, 9.573, 3.262], [1.175, 4.138, 1.026], [9.207, 5.265, 0.983], [2.031, 7.448, 7.539], [6.678, 2.165, 5.872], [10.682, 8.864, 8.37], [8.079, 9.499, 7.222], [10.336, 3.645, 6.837], [4.183, 5.097, 1.922], [8.703, 1.516, 4.296], [7.54, 2.327, 9.363], [3.305, 7.222, 9.844], [9.861, 4.344, 4.459], [1.31, 1.017, 1.675], [10.676, 6.457, 2.87], [6.49, 7.915, 5.67], [4.035, 1.299, 6.43], [0.081, 7.726, 5.184], [7.358, 4.667, 4.487], [6.188, 8.73, 1.735], [6.01, 1.995, 2.925], [2.889, 7.066, 4.54], [5.09, 1.234, 9.809], [3.43, 9.834, 9.831], [5.963, 3.402, 0.784], [3.467, 1.463, 3.047], [7.545, 4.496, 7.035], [1.482, 4.808, 9.189], [5.738, 7.046, 10.793], [6.155, 10.637, 4.616], [6.261, 0.273, 7.684], [9.026, 9.636, 4.729], [9.162, 1.363, 6.735], [8.393, 7.301, 9.989], [4.56, 3.479, 4.472], [9.043, 10.56, 10.099], [9.211, 2.172, 0.714], [9.374, 6.711, 7.058], [6.112, 9.363, 9.627], [9.416, 4.512, 9.465], [4.668, 5.328, 6.829], [2.876, 2.011, 8.514], [0.585, 1.968, 9.818], [2.086, 10.272, 7.789], [3.201, 8.418, 1.8], [2.19, 4.901, 6.571], [8.166, 7.175, 3.267], [0.896, 1.912, 4.168], [4.013, 4.402, 9.483], [4.296, 10.53, 1.336], [0.519, 7.174, 10.454], [3.44, 10.06, 4.262], [4.356, 9.234, 7.06], [0.741, 9.788, 10.705]], "Y": [[2.233, 8.955, 5.818], [0.211, 5.511, 5.892]]}}, "structure_relaxed_by_dft": {"cubic_cell_side_angstrom": 10.805, "positions_angstrom": {"Hf": [[9.87, 8.257, 3.363], [3.933, 0.23, 8.165], [8.007, 1.448, 2.335], [5.876, 4.167, 2.986], [4.81, 1.337, 4.637], [6.169, 8.768, 7.593], [7.481, 7.37, 1.143], [7.952, 3.678, 0.078], [8.648, 3.214, 5.738], [3.021, 5.771, 8.18], [4.949, 1.543, 1.074], [5.088, 5.227, 0.12], [7.604, 0.314, 5.93], [1.907, 8.675, 9.195], [10.584, 0.74, 0.386], [1.981, 2.806, 2.661], [2.589, 10.332, 2.464], [9.77, 8.658, 6.589], [10.522, 0.379, 4.117], [6.477, 5.965, 5.907], [9.875, 8.648, 10.26], [8.823, 5.227, 2.989], [4.638, 8.701, 0.227], [2.286, 3.09, 10.001], [3.513, 5.166, 5.0], [8.153, 5.849, 8.482], [0.032, 5.229, 10.567], [7.121, 0.378, 9.643]], "La": [[5.23, 8.47, 3.84], [0.625, 1.657, 7.307], [5.708, 3.008, 7.947], [2.094, 6.447, 2.229]], "O": [[9.58, 0.146, 2.259], [9.309, 8.404, 1.392], [5.294, 5.962, 4.242], [0.315, 10.401, 5.928], [1.956, 4.537, 3.785], [7.897, 3.471, 2.305], [6.747, 4.842, 9.672], [6.458, 6.822, 7.918], [6.779, 5.609, 1.785], [3.247, 2.643, 0.851], [6.865, 0.676, 0.839], [0.805, 9.526, 3.271], [1.169, 4.149, 1.045], [9.202, 5.273, 0.993], [2.153, 7.456, 7.548], [6.628, 2.157, 5.8], [10.673, 8.67, 8.37], [8.061, 9.528, 7.267], [10.333, 3.726, 6.717], [4.139, 5.127, 1.921], [8.71, 1.486, 4.303], [7.52, 2.324, 9.357], [3.342, 7.125, 9.903], [9.824, 4.134, 4.292], [1.26, 1.039, 1.749], [10.633, 6.388, 3.098], [6.488, 7.94, 5.678], [4.03, 1.337, 6.422], [0.16, 7.745, 5.259], [7.354, 4.635, 4.48], [6.197, 8.731, 1.742], [5.991, 1.983, 2.913], [2.895, 7.068, 4.502], [5.073, 1.234, 9.779], [3.467, 9.771, 9.786], [5.896, 3.432, 0.782], [3.467, 1.454, 3.012], [7.5, 4.454, 7.036], [1.474, 4.792, 9.152], [5.791, 7.05, 10.77], [6.17, 10.613, 4.574], [6.23, 0.301, 7.665], [9.01, 9.594, 4.747], [9.088, 1.429, 6.769], [8.412, 7.276, 9.963], [4.482, 3.463, 4.387], [9.042, 10.507, 10.098], [9.182, 2.163, 0.736], [9.085, 6.702, 6.844], [6.115, 9.35, 9.615], [9.362, 4.501, 9.433], [4.682, 5.306, 6.786], [2.839, 1.993, 8.498], [0.568, 1.985, 9.822], [2.053, 10.235, 7.801], [3.227, 8.405, 1.829], [2.186, 4.918, 6.519], [8.126, 7.16, 3.281], [0.965, 1.898, 4.225], [4.0, 4.36, 9.438], [4.262, 10.514, 1.297], [0.57, 7.131, 10.557], [3.443, 10.08, 4.267], [4.346, 9.249, 7.018], [0.771, 9.774, 10.688]], "Y": [[2.197, 8.956, 5.812], [0.297, 5.44, 5.512]]}}, "run_times": ["melt and quench on the learned potential PET-MAD-S 1.6 (with VASP's single points, to correct its pressure), 6 runs (99 atoms): 5,638 to 8,341 s each on 4 vCPUs (AMD EPYC).", "r²SCAN+rVV10 relaxation in VASP, 6 runs (99 atoms): 360 to 2,851 s each on 16 vCPUs (AMD EPYC, Intel Xeon).", "r²SCAN response to a field in VASP, 4 runs (99 atoms): 1,597 to 3,383 s each on 16 vCPUs (AMD EPYC, Intel Xeon).", "r²SCAN+rVV10 force constants in VASP, 4 runs (99 atoms): 733 to 2,296 s each on 16 vCPUs (AMD EPYC, Intel Xeon).", "r²SCAN+rVV10 elastic constants in VASP, 6 runs (99 atoms): 1,496 to 3,519 s each on 16 vCPUs (AMD EPYC, Intel Xeon).", "HSE06 levels in VASP, 4 runs (99 atoms): 277 to 337 s each on 16 vCPUs (AMD EPYC, Intel Xeon).", "r²SCAN optical spectrum in VASP, 4 runs (99 atoms): 830 to 1,580 s each on 16 vCPUs (AMD EPYC)."]}